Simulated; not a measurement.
{"formula": "LiCeZnAs2", "space_group": "P3m1", "property": "magnetic ground state among collinear orders", "method": {"name": "r²SCAN", "program": "dft", "known_error": "On compounds of Ce, Yb and the actinides in our tests, it told rightly whether a magnet has a net moment or is an antiferromagnet in 29 of 41, and gave moments to 30 of 43 that have no magnetic order. Its competing phases and elements may have used any of our builds. Put on one zero, their energies agreed within 0.13 meV per atom in nine of ten, but about one magnetic run in fifty ended in another state."}, "notes": ["The moments are spins alone, and a site's is that within a sphere whose radius is about 0.4 of its atom's shortest bond.", "r²SCAN leaves the 4f electron of trivalent Ce at the Fermi level, which can make an insulator a metal. A partly filled 4f shell has several states in r²SCAN, and a calculation can end in one that is up to 0.1 eV per atom above the lowest.", "In our tests on intermetallic compounds and pnictides of trivalent Ce, HSE06 narrowed the gap in over a third, and widened it in most others. So the gap in r²SCAN can be too wide as well as too narrow.", "The nearest spins form triangles, whose three spins can't all be opposed. So a non-collinear order, which this search leaves out, may be lower.", "The moment on Ce is the spin alone, without the orbital moment, which opposes the spin and is usually larger."], "caution": "Some of these results are doubtful; see the notes after them.", "values": {"magnetic_order": "antiferromagnetic", "kind_of_order_is_decided_in_this_method": true, "net_moment_μB_per_formula_unit": 0.0, "site_moments_μB": {"Ce": [1.01, -1.01]}, "list_of_orders": [{"order": "the ground state's order (spins opposed in 2/3 of the Ce–Ce pairs at 4.25 Å, all at 6.93 Å and 1/3 at 7.36 Å)", "energy_meV_per_magnetic_atom": -1.2}, {"order": "spins opposed in 2/3 of the Ce–Ce pairs at 4.25 Å, none at 6.93 Å and 1/3 at 7.36 Å", "energy_meV_per_magnetic_atom": -1.1}, {"order": "spins opposed in 2/3 of the Ce–Ce pairs at 4.25 Å, none at 6.93 Å and 2/3 at 7.36 Å", "energy_meV_per_magnetic_atom": -0.8}, {"order": "spins opposed in none of the Ce–Ce pairs at 4.25 Å, all at 6.93 Å and none at 7.36 Å", "energy_meV_per_magnetic_atom": -0.7}, {"order": "parallel spins", "energy_meV_per_magnetic_atom": 0}]}, "structure": {"cell": {"a": 4.252, "c": 6.926}, "sites": [["Li", "1a", 0, 0, 0], ["Ce", "1b", "1/3", "2/3", 0.365], ["Zn", "1c", "2/3", "1/3", 0.7558], ["As", "1a", 0, 0, 0.6284], ["As", "1c", "2/3", "1/3", 0.117]], "relaxed_in": "r²SCAN", "starting_structure": "a calculated one, made by putting other elements into a structure from the Materials Project or the Crystallography Open Database and relaxing it with the learned potential PET-OMat"}, "ground_state": {"method": "r²SCAN", "program": "dft", "energy_above_hull_meV_per_atom": 16}, "notes_on_the_results": {"notes": ["By their coarse meshes of k-points, the list's energies can be several meV off.", "Spins are opposed in 2/3 of the Ce–Ce pairs at 4.25 Å.", "This is the lowest state found from seven collinear starts. The list's distances and energies, per Ce, are from rougher runs with fewer k-points, on the structure relaxed from parallel spins. With the full k-points, and relaxed only where that promised a gain, this state lies 1.1 meV per Ce below parallel spins. Relaxing this order promised next to no gain, so its structure is the one to which the parallel start relaxed. The list leaves out further states, from −0.5 up."]}}